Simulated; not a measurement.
{"formula": "MgGa2S4", "space_group": "R-3m", "property": "lattice thermal conductivity", "of": {"temperature_K": 300}, "method": {"name": "the phonons' Boltzmann equation with three-phonon, four-phonon and isotope scattering, and wave-like tunnelling between branches, on forces from r²SCAN+rVV10", "program": "The DFT code, phono3py 4.13 and FourPhonon 1.3, with our own scripts for the force constants", "known_error": "In our test of r²SCAN+rVV10 near 300 K on 14 crystals of layers or chains, and none of molecules, it was typically a factor of 1.4 from the measured value, and mostly too high."}, "notes": ["The conductivity is a mean over directions, for the perfect lattice as it is at 0 K, whether or not that survives to this temperature.", "The force constants were fitted to the forces in 114 randomly displaced supercells, with Born charges found by perturbation theory with r²SCAN.", "Across weak bonds the value is the least sure: in three layered crystals, other random supercells moved it by 11 to 24%, and the ratio of the best direction to the worst by up to 37%.", "The strongest bonds set the cubic forces' share, which says little of a loosely held atom.", "The carriers' medians are weighted by the heat that each mode carries, and that of the free path needn't be the product of the other two. These medians follow whichever modes still carry the heat, so more scattering can raise them.", "The carriers' speed along a direction is only its part that way, and the figures that name no direction are of the mean.", "Branches are counted from the lowest at each wavevector.", "The phonons' mesh has 1,521 wavevectors, and a listed mode's share of the heat is that of all its equivalent wavevectors together. The modes nearest Γ also stand for the longer waves that the mesh misses, so their shares, and those of the lowest frequencies, depend on the mesh.", "Tunnelling between branches is in the conductivity, and is left out of the shares of the heat and of the medians.", "The grains' walls are taken to scatter every phonon. The values by axis within one grain include tunnelling.", "The crystal is taken as perfectly ordered, and any mixing of its elements on one kind of site, as in a solid solution, would usually lower the conductivity, and greatly if their masses differ widely.", "An element's sites are numbered in the order in which the structure lists them.", "Wavevectors q are in the reciprocal axes of the conventional cell.", "The remaining notes are on the crystal's structure and ground state.", "The gap in r²SCAN+rVV10 is typically 20 to 30% too narrow, by our tests."], "structure": {"cell": {"a": 3.695, "c": 36.666}, "sites": [["Mg", "3a", 0, 0, 0], ["Ga", "6c", 0, 0, 0.2369], ["S", "6c", 0, 0, 0.1234], ["S", "6c", 0, 0, 0.2963]], "relaxed_in": "r²SCAN+rVV10", "starting_structure": "a calculated one from the Alexandria database"}, "values": {"conductivity_W_per_m_K": 16, "conductivity_by_axis_W_per_m_K": {"a": 23, "b": 23, "c": 3.2}, "isotopically_pure_conductivity_W_per_m_K": 17, "conductivity_in_100_nm_grains_W_per_m_K": 9.0, "conductivity_by_axis_within_one_100_nm_grain_W_per_m_K": {"a": 13, "b": 13, "c": 0.93}, "frequency_below_which_heat_is_carried_in_100_nm_grains_cm-1": {"50%": 92, "90%": 147}, "percent_of_heat_by_the_lowest_three_branches_in_100_nm_grains": 49, "lattice_thermal_diffusivity_mm2_per_s": 9.1, "isochoric_heat_capacity_MJ_per_m3_K": 1.78, "heat_carriers": {"median_free_path_nm": 63, "median_speed_km_per_s": 2.7, "median_lifetime_ps": 20, "percent_of_heat_capacity_that_carries_half_the_heat": 2.5}, "heat_carriers_along_the_best_direction": {"median_speed_km_per_s": 2.3, "median_lifetime_ps": 19, "percent_of_heat_capacity_that_carries_half_the_heat": 2.0}, "heat_carriers_along_the_worst_direction": {"median_speed_km_per_s": 2.0, "median_lifetime_ps": 200, "percent_of_heat_capacity_that_carries_half_the_heat": 0.04}, "frequency_below_which_heat_is_carried_cm-1": {"50%": 77, "90%": 130}, "percent_of_heat_by_frequency_cm-1": {"0 to 20": 5, "20 to 40": 12, "40 to 60": 21, "60 to 80": 16, "80 to 100": 19, "100 to 120": 15, "120 to 140": 6, "140 to 160": 3, "over 160": 4}, "percent_of_heat_by_branch": {"1": 19, "2": 18, "3": 20, "4": 13, "5": 7, "6": 9, "7 to 21": 13}, "modes_that_carry_the_most_heat": [{"branch": 3, "at": "q = (1/13, 0, 0)", "equivalent_wavevectors": 6, "frequency_cm-1": 47, "speed_km_per_s": 5.6, "lifetime_ps": 52, "percent_of_heat": 2.6}, {"branch": 3, "at": "q = (1/13, 0, 1/3)", "equivalent_wavevectors": 6, "frequency_cm-1": 47, "speed_km_per_s": 5.6, "lifetime_ps": 49, "percent_of_heat": 2.1}, {"branch": 3, "at": "q = (0, 1/13, 1/3)", "equivalent_wavevectors": 6, "frequency_cm-1": 48, "speed_km_per_s": 5.5, "lifetime_ps": 49, "percent_of_heat": 2.1}, {"branch": 3, "at": "q = (0, 0, 1/3)", "equivalent_wavevectors": 2, "frequency_cm-1": 12, "speed_km_per_s": 3.8, "lifetime_ps": 800, "percent_of_heat": 1.8}, {"branch": 1, "at": "q = (1/13, 0, 0)", "equivalent_wavevectors": 6, "frequency_cm-1": 18, "speed_km_per_s": 2.7, "lifetime_ps": 110, "percent_of_heat": 1.4}, {"branch": 3, "at": "q = (1/13, 0, 2/3)", "equivalent_wavevectors": 6, "frequency_cm-1": 49, "speed_km_per_s": 5.3, "lifetime_ps": 43, "percent_of_heat": 1.3}, {"branch": 3, "at": "q = (0, 1/13, 2/3)", "equivalent_wavevectors": 6, "frequency_cm-1": 49, "speed_km_per_s": 5.2, "lifetime_ps": 40, "percent_of_heat": 1.2}, {"branch": 2, "at": "q = (1/13, 0, 0)", "equivalent_wavevectors": 6, "frequency_cm-1": 26, "speed_km_per_s": 3.1, "lifetime_ps": 82, "percent_of_heat": 1.2}], "heat_capacity_weighted_anharmonic_linewidth_percent_of_frequency": 1.0, "cubic_forces_at_classical_thermal_displacements_percent_of_harmonic": 17, "four_phonon_percent_of_heat_carrying_phonons_scattering": 8, "tunnelling_percent_of_conductivity": 1}, "ground_state": {"method": "r²SCAN+rVV10", "program": "dft", "energy_above_hull_meV_per_atom": 10, "magnetic_order": "none"}, "notes_on_the_results": {"notes": ["The conductivity would be 11% higher without four-phonon scattering, and 9% lower in the relaxation-time approximation.", "Our own correction for the longest sound waves, which phono3py's mesh samples poorly, gives 6% of the conductivity.", "By the fitted force constants, the lowest optical mode at Γ is 46 cm⁻¹, moving the atoms mostly perpendicular to c, with 71% of its kinetic energy on Ga and 29% on S (29% on S1); and the lowest mode of the waves that double the cell, at q = (0, 0, 3/2), is 21 cm⁻¹, moving the atoms mostly perpendicular to c, with 45% of its kinetic energy on S (25% on S2 and 20% on S1) and 45% on Ga. Under 40 cm⁻¹ the fit can be off by tens of cm⁻¹, and can hide a weak instability. A mode can be low because its atoms are heavy, so these shares needn't show which atom is held most loosely.", "A separate calculation of its harmonic spectrum, by frozen waves, found no imaginary mode at its own wavevectors.", "The remaining notes are on the crystal's structure and ground state.", "The crystal lies 10 meV per atom above another structure of this formula, one from the Materials Project in space group C2/c."]}, "run_times": {"this_property": ["Drawing of randomly displaced supercells: 1 s on 4 vCPUs (AMD EPYC).", "r²SCAN+rVV10 single point, 92 runs: from 5 s (28 atoms, 15 k-points) to 15 s (28 atoms, 20 k-points) on 16 vCPUs, summing to 13 min.", "r²SCAN+rVV10 single point, 26 runs (21 atoms): from 12 s to 18 s (both of those: 18 k-points) on 4 vCPUs, summing to 6.4 min.", "r²SCAN DFPT permittivity and Born charges with their ground state (7 atoms, 121 k-points, further k-points of its own for the field's response): 43 s on 4 vCPUs (AMD EPYC).", "phono3py and FourPhonon, phonon Boltzmann transport with three-phonon scattering and randomly sampled four-phonon processes, after a fit of force constants to given forces (7 atoms, 1,521 three-phonon q-points): 4.4 min on 16 vCPUs (AMD EPYC).", "Together these used 5.1 vCPU-hours."]}}